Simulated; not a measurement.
{"formula": "YBiO4", "space_group": "P2/c", "property": "Seebeck coefficient against doping and temperature", "of": {"carriers": "electrons"}, "method": {"name": "Boltzmann equation at a constant relaxation time, on r²SCAN's bands with spin–orbit coupling", "program": "The DFT code and BoltzTraP2 26.3.1", "known_error": "In our only tests with gaps over 1 eV in r²SCAN, on three oxides and TiCoSb, whose gaps reach 2.2 eV, it fell short of all 14 measured coefficients, typically by a third."}, "notes": ["BoltzTraP2 interpolated the bands from 187 k-points that symmetry leaves distinct, and misses further points near the edges by about 1 meV.", "Each mass is that of one parabolic band with as many electrons and the same conductivity or Seebeck coefficient.", "The values without an axis are for grains of all orientations side by side. In so low a symmetry the axes are the conductivity's principal ones, which are found anew at each doping and temperature.", "While one sign of carrier conducts, the coefficient depends on how the relaxation time changes with energy, and not on its length. The second set of values has scattering in proportion to the density of states, which in doped crystals missed measurements by more, nearly always falling short, and sometimes had the wrong sign.", "The highest power factor is sought among the dopings of 10¹⁷ to 10²¹ per cm³ that give the coefficient the carriers' own sign, and leave the Fermi level within 0.5 eV of the gap.", "Doping only moves the Fermi level in the static crystal's bands, which is crude at 10²¹ per cm³. Phonon drag and polarons are left out, and whether the crystal can be so doped or so heated isn't calculated.", "The remaining notes are on the crystal's structure and ground state.", "The gap in r²SCAN is typically 20 to 30% too narrow, by our tests."], "caution": "Some of these results are doubtful; see the notes after them.", "values": {"net_doping_per_cm3": [1e+18, 1e+19, 1e+20, 1e+21], "seebeck_coefficient_microvolt_per_K": {"300 K": [-381, -193, -61, null], "600 K": [-475, -280, -115, null], "900 K": [-530, -336, -158, null]}, "seebeck_coefficient_with_scattering_by_density_of_states_microvolt_per_K": {"300 K": [-326, -145, -31, null], "600 K": [-416, -224, -66, null], "900 K": [-469, -274, -99, null]}, "seebeck_coefficient_by_axis_microvolt_per_K": {"best conducting": {"300 K": [-381, -193, -61, null], "600 K": [-475, -281, -115, null], "900 K": [-530, -337, -158, null]}, "second": {"300 K": [-380, -192, -61, null], "600 K": [-474, -280, -115, null], "900 K": [-530, -337, -159, null]}, "third": {"300 K": [-380, -192, -60, null], "600 K": [-474, -279, -114, null], "900 K": [-530, -335, -156, null]}}, "conductivity_over_relaxation_time_1e18_per_ohm_m_s": {"300 K": [0.066, 0.65, 5.6, null], "600 K": [0.06, 0.59, 5.3, null], "900 K": [0.056, 0.54, 5.0, null]}, "conductivity_over_relaxation_time_by_axis_1e18_per_ohm_m_s": {"best conducting": {"300 K": [0.09, 0.88, 7.7, null], "600 K": [0.082, 0.81, 7.3, null], "900 K": [0.076, 0.75, 6.9, null]}, "second": {"300 K": [0.054, 0.53, 4.6, null], "600 K": [0.049, 0.49, 4.4, null], "900 K": [0.046, 0.45, 4.1, null]}, "third": {"300 K": [0.054, 0.53, 4.5, null], "600 K": [0.049, 0.48, 4.3, null], "900 K": [0.045, 0.44, 4.0, null]}}, "undoped_seebeck_coefficient_microvolt_per_K": {"900 K": -590}, "undoped_seebeck_coefficient_with_scattering_by_density_of_states_microvolt_per_K": {"900 K": -663}, "undoped_seebeck_coefficient_by_axis_microvolt_per_K": {"best conducting": {"900 K": -587}, "second": {"900 K": -529}, "third": {"900 K": -664}}, "undoped_conductivity_over_relaxation_time_1e18_per_ohm_m_s": {"900 K": 0.006}, "undoped_conductivity_over_relaxation_time_by_axis_1e18_per_ohm_m_s": {"best conducting": {"900 K": 0.0082}, "second": {"900 K": 0.0051}, "third": {"900 K": 0.0046}}, "undoped_carriers_of_each_sign_per_cm3": {"900 K": 1e+17}, "fermi_level_above_the_conduction_band_bottom_eV": {"300 K": [-0.05, 0.02, 0.17, null], "600 K": [-0.16, -0.03, 0.15, null], "900 K": [-0.29, -0.1, 0.12, null]}, "conductivity_mass_in_electron_masses": {"300 K": [0.43, 0.44, 0.5, null], "600 K": [0.47, 0.47, 0.53, null], "900 K": [0.51, 0.52, 0.56, null]}, "seebeck_mass_in_electron_masses": {"300 K": [0.41, 0.42, 0.45, null], "600 K": [0.43, 0.44, 0.46, null], "900 K": [0.45, 0.45, 0.47, null]}, "highest_power_factor_over_relaxation_time_1e10_W_per_m_K2_s": {"300 K": 2.6, "600 K": 7.1, "900 K": 13}, "doping_at_that_power_factor_per_cm3": {"300 K": 2e+19, "600 K": 7e+19, "900 K": 1e+20}, "seebeck_coefficient_at_that_power_factor_microvolt_per_K": {"300 K": -134, "600 K": -138, "900 K": -140}, "gap_of_these_bands_eV": 1.21}, "structure": {"cell": {"a": 5.251, "b": 5.509, "c": 5.469, "beta": 94.39}, "sites": [["Y", "2e", 0, 0.2341, 0.25], ["Bi", "2f", 0.5, 0.7147, 0.25], ["O", "4g", 0.2442, 0.0593, 0.5709], ["O", "4g", 0.2529, 0.4508, 0.9779]], "relaxed_in": "r²SCAN", "starting_structure": "a calculated one, made by putting other elements into a structure from the Materials Project or the Crystallography Open Database and relaxing it with the learned potential PET-OMat"}, "ground_state": {"method": "r²SCAN", "program": "dft", "energy_above_hull_meV_per_atom": 0, "magnetic_order": "none"}, "notes_on_the_results": {"notes": ["The bands have a gap of 1.21 eV, against a gap of 1.18 eV without spin–orbit coupling.", "Within 0.3 eV of their bottom, the conduction bands have minima at Γ (one valley).", "The undoped values hang on the gap, and the coefficient above all on the assumption that electrons and holes have the same relaxation time. At 300 and 600 K the gap is too wide for the sums to give them.", "A null Seebeck coefficient at one doping is where the Fermi level would lie over 0.5 eV beyond the gap, which wasn't calculated."]}, "run_times": {"this_property": ["r²SCAN+SOC single point with band energies, 3 runs (12 atoms, 60 k-points): from 12 s (bands at 40 k-points) to 19 s (bands at 105 k-points) on 16 vCPUs (AMD EPYC), summing to 46 s.", "BoltzTraP2, band interpolation and Boltzmann transport (12 atoms, 11 bands, 187 irreducible k-points): 8 s on 4 vCPUs (AMD EPYC).", "BoltzTraP2, band interpolation and search for valleys (12 atoms, 11 bands, 187 irreducible k-points): 4 s on 4 vCPUs (AMD EPYC).", "Together these used 13 vCPU-minutes."]}}